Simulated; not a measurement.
{"formula": "Ni2TaAl", "space_group": "P6_3/mmc", "property": "Bader charges", "method": {"name": "r²SCAN, with Bader's analysis of the density", "program": "our DFT code", "known_error": "In our tests on over 100 crystals, our DFT code's and VASP's mean charges of an element differed by 0.01 e in the median, and by about 0.3 e at most, in perchlorates, where our DFT code's match a calculation with all the electrons."}, "notes": ["A Bader charge is not an oxidation state: in a salt it's usually smaller, and in an alloy it also counts how the atoms share the space.", "Our own script averages the atoms' charges, and gives any maximum of the density on a bond between two like atoms of a non-metal or metalloid to those atoms.", "Electrons between the atoms, as in an electride, count as an atom's unless the density has a maximum there.", "The values leave out spin–orbit coupling."], "caution": "The crystal's structure or ground state is in some doubt; see the notes after the results.", "structure": {"cell": {"a": 4.007, "c": 7.651}, "sites": [["Ni", "4f", "1/3", "2/3", 0.5861], ["Ta", "2c", "1/3", "2/3", 0.25], ["Al", "2a", 0, 0, 0]], "relaxed_in": "r²SCAN", "starting_structure": "a calculated one from the Alexandria database"}, "values": {"mean_charges_e": {"Ni": -1.61, "Ta": 1.31, "Al": 1.91}, "mean_basin_volumes_Å3": {"Ni": 16.4, "Ta": 14.3, "Al": 6.0}}, "ground_state": {"method": "r²SCAN", "program": "our DFT code", "energy_above_hull_meV_per_atom": 0, "magnetic_order": "ferromagnetic", "kind_of_order_is_decided_in_this_method": false}, "notes_on_the_results": {"notes": ["The remaining notes are on the crystal's structure and ground state.", "The magnetic order is undecided, since the lowest states are too close to rank with confidence. DFT often gives a metal weak moments that the real one lacks, so this one's may not be real."]}, "run_times": {"this_property": ["Our DFT code, r²SCAN single point with Bader charges (8 atoms, 1,008 k-points, spin-polarised): 2.2 min on 4 vCPUs (Intel Xeon)."]}}